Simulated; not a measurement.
{"formula": "Ca2ScPt4Ga3", "space_group": "P-4m2", "property": "electric field gradients and quadrupole couplings", "method": {"name": "r²SCAN", "program": "dft", "known_error": "These runs use's own PAW data, which differ from the ground state's."}, "notes": ["The gradients are for atoms at rest. Vzz is the tensor's principal value of largest size. A coupling is the size of eQVzz/h, for the isotope's tabulated quadrupole moment Q (Stone, IAEA, INDC(NDS)-0833, 2021). A site's number counts its element's sites in the structure's order.", "Spin–orbit coupling is left out, which can move the gradients at and beside Pt. In our tests it moved some heavy elements' by next to nothing, and Bi's in Bi₂Se₃ by over half."], "caution": "Some of these results are doubtful; see the notes after them.", "structure": {"cell": {"a": 4.139, "c": 11.218}, "sites": [["Ca", "2g", 0, 0.5, 0.2637], ["Sc", "1a", 0, 0, 0], ["Pt", "1c", 0.5, 0.5, 0.5], ["Pt", "1d", 0, 0, 0.5], ["Pt", "2g", 0, 0.5, 0.8523], ["Ga", "1b", 0.5, 0.5, 0], ["Ga", "2g", 0, 0.5, 0.6293]], "relaxed_in": "r²SCAN", "starting_structure": "a calculated one from the Alexandria database"}, "values": {"sites": {"Ca": {"Vzz_1e21_V_per_m2": 1.15, "asymmetry": 0.02, "isotope": "43Ca", "quadrupole_coupling_size_MHz": 1.13, "highest_NQR_line_MHz": 0.243}, "Sc": {"Vzz_1e21_V_per_m2": 1.03, "asymmetry": 0.0, "isotope": "45Sc", "quadrupole_coupling_size_MHz": 5.45, "highest_NQR_line_MHz": 1.17}, "Pt1": {"Vzz_1e21_V_per_m2": 12.2, "asymmetry": 0.0, "Vzz_axis": "along c"}, "Pt2": {"Vzz_1e21_V_per_m2": 10.0, "asymmetry": 0.0, "Vzz_axis": "along c"}, "Pt3": {"Vzz_1e21_V_per_m2": 31.0, "asymmetry": 0.69, "Vzz_axis": "at right angles to c"}, "Ga1": {"Vzz_1e21_V_per_m2": -0.04, "asymmetry": 0.0, "isotope": "69Ga", "quadrupole_coupling_size_MHz": 0.17, "highest_NQR_line_MHz": 0.085}, "Ga2": {"Vzz_1e21_V_per_m2": -6.17, "asymmetry": 0.03, "isotope": "69Ga", "quadrupole_coupling_size_MHz": 25.5, "highest_NQR_line_MHz": 12.8}}}, "ground_state": {"method": "r²SCAN", "program": "dft", "energy_above_hull_meV_per_atom": 31, "magnetic_order": "none"}, "notes_on_the_results": {"notes": ["By Löwdin's projections in the DFT code, Pt1's d orbitals hold 9.01 electrons, and dxy + dx²−y² − (dxz + dyz)/2 − dz² is −0.10, with z along the axis of Vzz; Pt2's d orbitals hold 9.00 electrons, and dxy + dx²−y² − (dxz + dyz)/2 − dz² is −0.08, with z along the axis of Vzz; Pt3's d orbitals hold 9.04 electrons, and dxy + dx²−y² − (dxz + dyz)/2 − dz² is −0.04, with z along the axis of Vzz. These counts move charge from anions to cations, so they compare only between sites with like neighbours, and to about 0.03 electron. A positive imbalance makes Vzz more positive, but uneven p orbitals, which aren't counted, often outweigh it.", "The gradient at Pt1, Pt2 and Pt3 is what is left of large parts that cancel.", "At Ca, Sc, Ga1 and Ga2, a coarser mesh of k-points may change the gradient by up to a quarter, or by 0.04 × 10²¹ V/m² where it is small.", "We haven't compared a gradient at Pt1, Pt2 and Pt3 with measurement, so the known error doesn't cover it."]}, "run_times": {"this_property": ["r²SCAN single point with electric field gradients (10 atoms, 1,960 k-points): 99 s on 4 vCPUs (Intel Xeon).", "r²SCAN single point with electric field gradients on a coarser k-mesh as a check (10 atoms, 968 k-points): 2.0 min on 4 vCPUs (Intel Xeon).", "r²SCAN single point (10 atoms, 432 k-points): 53 s on 4 vCPUs (Intel Xeon).", "Together these used 18 vCPU-minutes."]}}